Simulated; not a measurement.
{"formula": "Rh3InSnS2", "space_group": "R-3m", "property": "band gap", "method": {"name": "HSE06, without phonons or spin–orbit coupling, but for the values that name the coupling", "program": "dft", "known_error": "In our tests HSE06 closed several narrow gaps, of up to 0.3 eV, and an optical one of 0.75 eV. A zero can also be false where the real crystal has a lower symmetry."}, "notes": ["The calculation keeps the crystal's symmetry, so it could miss a gap that needs orbitals or charges to order, or atoms to pair."], "values": {"band_gap_eV": 0.0, "band_gap_with_spin_orbit_eV": 0.0}, "structure": {"cell": {"a": 5.69, "c": 13.319}, "sites": [["Rh", "9d", 0.5, 0, 0.5], ["In", "3b", 0, 0, 0.5], ["Sn", "3a", 0, 0, 0], ["S", "6c", 0, 0, 0.2857]], "relaxed_in": "r²SCAN", "starting_structure": "a calculated one, made by putting other elements into a structure from the Materials Project or the Crystallography Open Database and relaxing it with the learned potential PET-OMat"}, "ground_state": {"method": "r²SCAN", "program": "dft", "energy_above_hull_meV_per_atom": 16, "band_gap_eV": 0.0, "band_gap_with_spin_orbit_eV": 0.0, "magnetic_order": "none"}, "notes_on_the_results": {"notes": ["When HSE06 is made self-consistent with spin–orbit coupling, there is still no gap.", "The remaining notes are on the crystal's structure and ground state.", "The crystal lies 16 meV per atom above another structure of this formula, one from OQMD in space group R-3m too but with its atoms arranged differently."]}, "run_times": {"this_property": ["HSE06 single point with band energies (7 atoms, 5×5×5 k-mesh, bands at 5 k-points): 25 s on 16 vCPUs (AMD EPYC).", "HSE06 single point (7 atoms, 5×5×5 k-mesh): 13 s on 16 vCPUs (AMD EPYC).", "r²SCAN+SOC single point with band energies (7 atoms, 6×6×6 k-mesh, with a search for the band edges over many further k-points): 8 s on 16 vCPUs (Intel Xeon).", "HSE06+SOC single point with band energies (7 atoms, 5×5×5 k-mesh, bands at 3 k-points): 3.8 min on 16 vCPUs (AMD EPYC).", "Together these used 73 vCPU-minutes."]}}